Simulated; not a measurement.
{"formula": "Pd3Si", "space_group": "Pnma", "property": "dilute substitutional solute", "of": {"solute": "Cu"}, "method": {"name": "r²SCAN supercell, relaxed in a fixed cell and corrected for its strain", "program": "dft", "known_error": "In pure non-magnetic metals, plain r²SCAN missed 22 measured heats of solution by 0.13 eV on average and up to 0.5, 32 changes of volume by 0.6 Å³ and up to 3.8, with transition metals' the worst, and 18 bindings with a vacancy by 0.07 eV and up to 0.2, and all three heats at saturation were 0.3 to 0.7 eV too high; no compound was checked."}, "notes": ["One atom of Cu took the place of one of Si or Pd in a supercell of 64 atoms that repeats every 10.6 Å, and the atoms were relaxed in the fixed cell. Each of three unlike sites was calculated.", "An element's sites are numbered in the order in which the structure lists them."], "caution": "The crystal's structure or ground state is in some doubt; see the notes after the results.", "values": {"replaces": "Si", "heat_of_solution_from_its_element_eV": 0.16, "chemical_potential_of_the_replaced_atom_for_that_heat_from_its_element_eV": -2.33, "replaces_at_saturation": "Pd", "site_at_saturation": ["Pd", "4c", 0.0055, 0.25, 0.0973], "heat_of_solution_at_saturation_eV": 0.37, "change_of_volume_Å3_per_solute_atom": -0.2}, "structure": {"cell": {"a": 5.829, "b": 7.549, "c": 5.276}, "sites": [["Pd", "4c", 0.0055, 0.25, 0.0973], ["Pd", "8d", 0.1777, 0.0525, 0.6759], ["Si", "4c", 0.393, 0.25, 0.9692]], "relaxed_in": "r²SCAN", "starting_structure": "a calculated one from the Materials Project"}, "ground_state": {"method": "r²SCAN", "program": "dft", "energy_above_hull_meV_per_atom": 0, "magnetic_order": "none"}, "notes_on_the_results": {"notes": ["Its heat of solution on Si is 0.16 eV, counted from fcc Cu (space group Fm-3m). That is for the growth of the host that favours the solute most, with a chemical potential, counted from the element at 0 K, of −2.33 eV for Si, in equilibrium with solid Pd₉Si₂ from the Materials Project. The heat would be 0.37 eV on Pd1 and 0.43 eV on Pd2, in the growth that favours each. So those differences needn't be site preferences. The Cu prefers the site of Si to that of Pd1 by 0.56 eV where the host is grown poorest in Si, and the site of Pd1 to that of Si by 0.84 eV where it is poorest in Pd. At saturation the heat on Pd1 is 0.37 eV, with chemical potentials, counted from the elements at 0 K, of 0.00 eV for Cu and −0.38 eV for Pd, in equilibrium with elemental Cu and solid Pd₂Si from the Materials Project. The higher the heat at saturation, the less dissolves.", "With the Cu on Si, relaxing moves the nearest atoms: 8 Pd by 0.02 to 0.17 Å outwards. The Cu ends 0.10 Å off the site, and as nearest neighbours has 9 Pd at 2.45 to 2.93 Å. By the cell's stress and the host's bulk modulus, each atom of Cu would hardly change the crystal's volume, by −0.2 Å³. The Cu has next to no moment.", "On Pd1 the Cu would change the volume by −2.0 Å³, and has 2 Si at 2.40 to 2.45 Å and 6 Pd at 2.71 to 2.77 Å. On Pd2 it would change the volume by −1.8 Å³, and has 3 Si at 2.43 to 2.59 Å and 7 Pd at 2.69 to 2.85 Å.", "No site between the atoms was calculated. Each cell was relaxed again after the Cu had been pushed 0.3 Å off its place, so that no symmetry could hold it. That gained no more than 0.02 eV. A lower form may still have been missed. Zero-point motion and the entropy of vibrations are left out.", "The remaining notes are on the crystal's structure and ground state.", "Learned potentials relaxed some other structures of this formula and put them higher, and DFT didn't calculate them, so one may still be lower."]}, "run_times": {"this_property": ["Choice of a supercell: 2 s on 16 vCPUs (AMD EPYC).", "r²SCAN single point (16 atoms, 576 k-points): 17 s on 16 vCPUs (AMD EPYC).", "r²SCAN single point, 8 runs: from 11 s (16 atoms, 576 k-points) to 4.2 min (64 atoms, 144 k-points) on 16 vCPUs (AMD EPYC), summing to 15 min.", "r²SCAN relaxation in a fixed cell, 9 runs (64 atoms, 3×3×3 k-mesh): from 57 s (4 steps) to 1.9 min (5 steps) on 16 vCPUs (AMD EPYC), summing to 12 min.", "Together these used 7.3 vCPU-hours.", "Its runs, timed or not, include those on the perfect crystal, but not any shared ones behind its elements' energies and its competing phases."]}}